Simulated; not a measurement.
{"title": "Cl* + H* → HCl(g), at a threefold atom at the trench's edge and the dimer atom that it bears (Ga–Cl and As–H) on GaAs(001)-β2(2×4)", "sort": "recombinative desorption", "process": "epitaxy on GaAs from the vapour, or its doping, pretreatment or contamination", "equation": "Cl* + H* → HCl(g)", "surface": "GaAs(001)-β2(2×4): two As dimers on top and one in a trench. It is clean but for the reacting site. The site is a threefold atom at the trench's edge and the dimer atom that it bears (Ga and As), of which the first bears Cl and the second H. In the equation, * marks a group on the surface.", "series": [{"series": "recombinative desorption, as the reaction changes (crystal: GaAs; face: (001)-β2(2×4); cover of the other sites: none; site: a threefold atom at the trench's edge and the dimer atom that it bears)", "what_changes": "the reaction", "here": "Cl* + H* → HCl(g), at a threefold atom at the trench's edge and the dimer atom that it bears (Ga–Cl and As–H)"}, {"series": "recombinative desorption, as the crystal changes (reaction: Cl* + H* → HCl(g); face: (001)-β2(2×4); cover of the other sites: none; site: a threefold atom at the trench's edge and the dimer atom that it bears)", "what_changes": "the crystal", "here": "GaAs, at a threefold atom at the trench's edge and the dimer atom that it bears (Ga–Cl and As–H)"}], "method": {"slab": "The slab has 7 atomic layers, and was built at the bulk's r²SCAN+rVV10 lattice constants. Its lowest two layers are held, as is the underside's ending of H on three dangling bonds in four. The top's reconstruction and cover were chosen, and weren't tested against others. For this record DFT relaxed all but the 56 held atoms of the slab's 126 (Ga₄₄As₅₆H₂₅Cl), in a periodic cell of 15.97 by 15.97 Å at 90° (2.55 nm²) that is 22.5 Å high.", "dft": "Plane-wave PAW DFT in our DFT code, with a cutoff of 510 eV (around which the plane waves fade out), the single k-point (0.25, 0.25), Gaussian smearing of 0.02 eV and a dipole correction. Each gas is one molecule in a box, at the same cutoff. Structures were converged on r²SCAN+rVV10's own forces, to 0.03 eV/Å unless a doubt says otherwise, by our optimiser, in which a learned potential only chooses the next point. Each energy is then a single point with a search for lower electronic states, magnetic ones included. The values in HSE06-D3(BJ), rev-vdW-DF2, RPBE and ωB97M-V are such single points on r²SCAN+rVV10's structures, and not those methods' own minima or saddles. RPBE has no dispersion term, so can put a state that dispersion binds, as it does a large adsorbed molecule, far too high.", "search": "Paths were searched with the potential PET-MAD (PET-MAD-S 1.6, learned from r²SCAN without spin), with D3(BJ) added. From 1 choice of reacting atoms it relaxed 95 poses with the bonds half made, tried to climb from 1 of them to saddles, and drove the bonds from 10 other starts, and found 11 paths, repeats included. One of the lowest paths was then tried in DFT. Each saddle has a negative curvature in DFT, and was followed down on both sides. A lower path, or another reaction altogether, may exist.", "zero_point_terms": "They are harmonic, from the vibrations of 8 atoms at and around the reacting bonds, with all the others held. Each is for r²SCAN+rVV10's own states, and needn't suit a method whose value is between others.", "warnings": "The optimiser's points go through the program's interface for dynamics, which can warn of a trajectory's energy whenever the search jumps to an unrelated structure. A real change of electronic state at a given structure shows against its single point, and is then listed as a doubt."}, "known_errors": ["This sort of step missed our check against measurements. Against 6 measured barriers to the desorption of H₂ from Si, Ge and diamond, and of HCl and HBr from Ge, with zero-point terms added and the lowest of our mechanisms for each, r²SCAN+rVV10 was off by 0.33 eV on average (15% of their mean size), and too high in 4. On the same structures the error was 0.34 eV (15%) in HSE06-D3(BJ), 0.43 eV (19%) in rev-vdW-DF2, 0.49 eV (21%) in RPBE. Of 8 differences over 0.3 eV between those cases, r²SCAN+rVV10 had the right sign in 8, and was off by 0.63 eV (39%) on average. Most of the references rest on desorption peaks with an assumed prefactor, and are uncertain by about 15%. The largest misses, on diamond, are each for one mechanism. ", "In 94 random steps of this kind, a second search with two to four times the tries found a path more than 0.1 eV lower, or one with no barrier, in 6, where barriers averaged 1.0 eV. Six slower ones hadn't ended, and neither search can find a mechanism that wasn't among its routes.", "On our structures, mostly of non-metals, VASP's single points repeated 133 of r²SCAN+rVV10's barriers to 0.008 eV on average (1% of their mean size), and 159 reaction energies to 0.012 eV (1%). A finer k-mesh moved such values by under 0.01 eV on average (under 1%), and by 0.17 eV at most.", "Energies are electronic ones, extrapolated to no smearing, with no zero-point, thermal or entropy terms and no spin–orbit coupling. They hold for this slab and coverage, and the slab's size wasn't varied for this case."], "reacting_bonds": {"site_and_mechanism": "the two groups join and leave", "bonds_to_form": ["Cl126–H125"], "bonds_to_break": ["As4–H125"], "bonds_free_to_break_or_stay": ["Ga14–Cl126"]}, "outcome": "One saddle was found on the path. The path's largest rise is from the surface before the step to the products apart.", "values": [{"quantity": "barrier", "definition": "The energy of the saddle less that of the surface before the step.", "eV": {"r²SCAN+rVV10": 1.27, "HSE06-D3(BJ)": 1.35, "rev-vdW-DF2": 1.12, "RPBE": 1.12, "ωB97M-V": 1.56}, "agreement": "The slab's 4 methods with dispersion span 0.44 eV, or 35% of r²SCAN+rVV10's value.", "zero_point_term_to_add_eV": {"r²SCAN+rVV10": -0.1}}, {"quantity": "reverse barrier", "definition": "The energy of the saddle less that of the path's end.", "eV": {"r²SCAN+rVV10": 0.17, "HSE06-D3(BJ)": 0.23, "rev-vdW-DF2": 0.2, "RPBE": 0.25, "ωB97M-V": 0.42}, "agreement": "The slab's 4 methods with dispersion span 0.25 eV, or 147% of r²SCAN+rVV10's value.", "zero_point_term_to_add_eV": {"r²SCAN+rVV10": -0.08}}, {"quantity": "largest rise", "definition": "Each method's own largest rise from one state to a later one, between the reactants and the products, among the states that it calculated. In r²SCAN+rVV10 it's from the surface before the step to the products apart.", "eV": {"r²SCAN+rVV10": 1.43, "HSE06-D3(BJ)": 1.49, "rev-vdW-DF2": 1.18, "RPBE": 1.12, "ωB97M-V": 1.56}, "agreement": "The slab's 4 methods with dispersion span 0.38 eV, or 27% of r²SCAN+rVV10's value.", "zero_point_term_to_add_eV": {"r²SCAN+rVV10": -0.06}}, {"quantity": "reaction energy", "definition": "The energy of the products apart less that of the surface before the step. It's negative where the step releases energy. The surface after is the lowest of 2 relaxed forms.", "eV": {"r²SCAN+rVV10": 1.43, "HSE06-D3(BJ)": 1.49, "rev-vdW-DF2": 1.18, "RPBE": 0.82, "ωB97M-V": 1.49}, "agreement": "The slab's 4 methods with dispersion agree on the sign, and span 0.31 eV, or 22% of r²SCAN+rVV10's value. RPBE, without dispersion, has the same sign as r²SCAN+rVV10.", "zero_point_term_to_add_eV": {"r²SCAN+rVV10": -0.06}}, {"quantity": "reaction energy before anything leaves", "definition": "The energy of the path's end less that of the surface before the step.", "eV": {"r²SCAN+rVV10": 1.1, "HSE06-D3(BJ)": 1.12, "rev-vdW-DF2": 0.92, "RPBE": 0.87, "ωB97M-V": 1.14}, "agreement": "The slab's 4 methods with dispersion agree on the sign, and span 0.22 eV, or 20% of r²SCAN+rVV10's value. RPBE, without dispersion, has the same sign as r²SCAN+rVV10.", "zero_point_term_to_add_eV": {"r²SCAN+rVV10": -0.03}}, {"quantity": "desorption energy of what leaves", "definition": "The energy of the products apart less that of the path's end. It includes the surface's relaxation afterwards, and no barrier to it was searched for.", "eV": {"r²SCAN+rVV10": 0.33, "HSE06-D3(BJ)": 0.37, "rev-vdW-DF2": 0.26, "RPBE": -0.04, "ωB97M-V": 0.35}, "agreement": "The slab's 4 methods with dispersion agree on the sign, and span 0.11 eV, or 33% of r²SCAN+rVV10's value. RPBE, without dispersion, has the opposite sign to r²SCAN+rVV10.", "zero_point_term_to_add_eV": {"r²SCAN+rVV10": -0.03}}], "rate_constants": {"about": "log₁₀ of rates in s⁻¹ over one saddle at one site, by harmonic transition-state theory. Each takes its method's energies, and r²SCAN+rVV10's quantum vibrations of the atoms that the zero-point terms cover, with those under 50 cm⁻¹ raised to that. The spread is that of the methods with dispersion. It isn't the whole error, since tunnelling, other paths, anharmonic motion and the other atoms' entropy are left out. None is given where a barrier is too low for the theory, or from a molecule that the method binds by under 3kT. They haven't been checked against measurements, and aren't rates of growth or etching.", "tables": [{"of": "From the surface before the step over the saddle. The products lie above this saddle, so the whole step can be far slower.", "rates": [{"celsius": 400, "log10_per_second": {"r²SCAN+rVV10": 4.2, "HSE06-D3(BJ)": 3.6, "rev-vdW-DF2": 5.3, "RPBE": 5.3, "ωB97M-V": 2.0}, "spread_in_decades": 3.3}, {"celsius": 550, "log10_per_second": {"r²SCAN+rVV10": 5.8, "HSE06-D3(BJ)": 5.3, "rev-vdW-DF2": 6.7, "RPBE": 6.7, "ωB97M-V": 4.0}, "spread_in_decades": 2.7}, {"celsius": 700, "log10_per_second": {"r²SCAN+rVV10": 7.0, "HSE06-D3(BJ)": 6.5, "rev-vdW-DF2": 7.7, "RPBE": 7.7, "ωB97M-V": 5.4}, "spread_in_decades": 2.3}]}, {"of": "Backwards from the path's end over the saddle. The molecule can desorb instead, so this doesn't rank gases by how readily they react.", "rates": [{"celsius": 400, "log10_per_second": {"r²SCAN+rVV10": 10.9, "HSE06-D3(BJ)": 10.5, "rev-vdW-DF2": 10.6, "RPBE": null, "ωB97M-V": 9.0}, "spread_in_decades": 1.9}, {"celsius": 550, "log10_per_second": {"r²SCAN+rVV10": 11.0, "HSE06-D3(BJ)": 10.6, "rev-vdW-DF2": 10.8, "RPBE": null, "ωB97M-V": 9.5}, "spread_in_decades": 1.5}, {"celsius": 700, "log10_per_second": {"r²SCAN+rVV10": 11.1, "HSE06-D3(BJ)": 10.8, "rev-vdW-DF2": null, "RPBE": null, "ωB97M-V": 9.8}}]}]}, "states": {"about": "All of these are r²SCAN+rVV10's, unless a key names another method. An atom's number is its place in the cell, and a bonded neighbour is any atom within about 1.3 times the sum of the covalent radii, which at a saddle can be a mere contact. Energies count from the surface before the step, with any arriving gas far away. An imaginary wavenumber is from DFT's curvature along a direction that the optimiser's model gave, so its size is a lower limit. Stiff vibrations are the harmonic ones above 1300 cm⁻¹, of the atoms around the reacting bonds alone. Bader's charges are left out where their basins were doubtful, and on a slab with covalent bonds between like atoms, where their signs can mislead. Löwdin's are on another scale, and are too positive by the electrons that their orbitals miss, as their mean shows. A slab's gap and edges are those of the whole thin slab at its k-points, surface states and underside included, so they aren't the material's own. Those points omit Γ, so they can overstate even the slab's gap, and serve only to compare states. Where a molecule has no bound empty level, its LUMO is a state of its box. The dipole is the whole cell's, and is positive where its positive end is on top.", "in_order": [{"state": "the surface before the step", "is": "a minimum", "energy_eV": 0.0, "lengths_Å": {"Cl126–H125": 3.97, "As4–H125": 1.51, "Ga14–Cl126": 2.18}, "stiff_vibrations_per_cm": [2203], "bonded_neighbours_Å": {"As4": "H125 1.51, As6 2.48, Ga14 2.49, Ga13 2.50", "Ga14": "Cl126 2.18, As31 2.44, As27 2.48, As4 2.49", "H125": "As4 1.51", "Cl126": "Ga14 2.18"}, "loewdin_charges_e": {"As4": 0.16, "Ga14": 0.28, "H125": 0.06, "Cl126": -0.28, "mean of all atoms": 0.03}, "gap_eV": {"r²SCAN+rVV10": 1.56, "HSE06-D3(BJ)": 2.0}, "band_edges_from_the_vacuum_eV": {"r²SCAN+rVV10": {"highest_filled": -5.32, "lowest_empty": -3.76}, "HSE06-D3(BJ)": {"highest_filled": -5.54, "lowest_empty": -3.54}}, "dipole_e_Å": -0.81}, {"state": "the path's start", "is": "a minimum", "energy_eV": 0.0, "lengths_Å": {"Cl126–H125": 4.0, "As4–H125": 1.51, "Ga14–Cl126": 2.18}}, {"state": "the saddle", "is": "a saddle", "energy_eV": 1.27, "lengths_Å": {"Cl126–H125": 1.54, "As4–H125": 1.85, "Ga14–Cl126": 2.47}, "angles_deg": {"As4–H125–Cl126": 143, "Ga14–Cl126–H125": 68}, "imaginary_wavenumber_per_cm": 565, "bonded_neighbours_Å": {"As4": "H125 1.85, Ga14 2.45, Ga13 2.52, As6 2.49", "Ga14": "As31 2.41, As4 2.45, As27 2.46, Cl126 2.47", "H125": "Cl126 1.54, As4 1.85", "Cl126": "H125 1.54, Ga14 2.47"}, "loewdin_charges_e": {"As4": -0.06, "Ga14": 0.24, "H125": 0.18, "Cl126": -0.17, "mean of all atoms": 0.03}, "gap_eV": {"r²SCAN+rVV10": 1.6, "HSE06-D3(BJ)": 2.03}, "dipole_e_Å": -0.85}, {"state": "the path's end", "is": "a minimum", "energy_eV": 1.1, "lengths_Å": {"Cl126–H125": 1.29, "As4–H125": 3.06, "Ga14–Cl126": 2.89}, "stiff_vibrations_per_cm": [2859], "bonded_neighbours_Å": {"As4": "Ga14 2.41, Ga13 2.51, As6 2.51", "Ga14": "As4 2.41, As31 2.41, As27 2.46", "H125": "Cl126 1.29", "Cl126": "H125 1.29"}, "loewdin_charges_e": {"As4": -0.09, "Ga14": 0.2, "H125": 0.28, "Cl126": -0.07, "mean of all atoms": 0.03}, "gap_eV": {"r²SCAN+rVV10": 1.59, "HSE06-D3(BJ)": 2.03}, "dipole_e_Å": -0.68}, {"state": "the surface after the step", "is": "a minimum", "bonded_neighbours_Å": {"As4": "Ga14 2.39, Ga13 2.52, As6 2.51", "Ga14": "As4 2.39, As31 2.41, As27 2.46"}, "loewdin_charges_e": {"As4": -0.03, "Ga14": 0.23, "mean of all atoms": 0.03}, "gap_eV": {"r²SCAN+rVV10": 1.58, "HSE06-D3(BJ)": 2.01}, "band_edges_from_the_vacuum_eV": {"r²SCAN+rVV10": {"highest_filled": -5.35, "lowest_empty": -3.77}, "HSE06-D3(BJ)": {"highest_filled": -5.57, "lowest_empty": -3.55}}, "dipole_e_Å": -0.85}, {"state": "the leaving gas", "is": "a molecule of HCl", "lengths_Å": {"Cl126–H125": 1.28}, "stiff_vibrations_per_cm": [2971], "bonded_neighbours_Å": {"H125": "Cl126 1.28", "Cl126": "H125 1.28"}, "loewdin_charges_e": {"H125": 0.28, "Cl126": -0.19, "mean of all atoms": 0.05}, "homo_lumo_gap_eV": {"r²SCAN+rVV10": 7.77, "HSE06-D3(BJ)": 8.29}}]}, "structures": {"about": "Positions in Å of the reacting groups and the atoms that hold them, with the vacuum along +z. The slab is periodic in its plane, so two bonded atoms may be printed a cell apart. The minima and saddles are r²SCAN+rVV10's.", "the path's start": "As4 8.02 6.83 15.22; As6 8.03 9.29 15.60; Ga13 5.92 6.16 14.03; Ga14 10.07 6.11 14.01; As27 10.08 3.97 12.76; As31 10.14 7.97 12.42; H125 8.06 6.37 16.65; Cl126 11.82 6.17 15.30", "the saddle": "As4 7.95 6.78 15.47; As6 8.01 9.26 15.61; Ga13 5.94 6.16 14.09; Ga14 9.68 6.13 13.85; As27 10.08 3.97 12.75; As31 10.17 8.01 12.42; H125 9.59 6.34 16.22; Cl126 11.08 6.10 15.89", "the path's end": "As4 8.02 6.71 15.59; As6 8.03 9.22 15.62; Ga13 6.07 6.19 14.11; Ga14 9.55 6.13 13.83; As27 10.08 3.98 12.76; As31 10.14 7.99 12.41; H125 10.94 6.39 16.47; Cl126 11.85 6.29 15.57"}, "run_times": ["relaxations with the learned potential PET-MAD and D3(BJ) (126 atoms): 34 s on 8 vCPUs (AMD EPYC).", "search for the step's paths with the learned potential PET-MAD and D3(BJ) (126 atoms): 715 s on 16 vCPUs (AMD EPYC).", "r²SCAN+rVV10 relaxation in our DFT code, with the learned potential PET-MAD choosing the steps, 3 runs (124 to 126 atoms): 77 to 179 s each on 16 vCPUs (AMD EPYC).", "r²SCAN+rVV10 single point in our DFT code, with a search for lower electronic states, 7 runs (124 to 126 atoms): 170 to 527 s each on 16 vCPUs (AMD EPYC, Intel Xeon).", "r²SCAN+rVV10 search for saddles and their ends in our DFT code, with the learned potential PET-MAD choosing the steps (126 atoms): 678 s on 16 vCPUs (AMD EPYC).", "r²SCAN+rVV10 relaxation of a molecule in our DFT code, with the learned potential PET-MAD choosing the steps (2 atoms): 12 s on 8 vCPUs (AMD EPYC).", "r²SCAN+rVV10 single point of a molecule in our DFT code, with a search for lower electronic states (2 atoms): 16 s on 8 vCPUs (AMD EPYC).", "rev-vdW-DF2 single point of a molecule in our DFT code, with a search for lower electronic states (2 atoms): 12 s on 8 vCPUs (AMD EPYC).", "RPBE single point of a molecule in our DFT code, with a search for lower electronic states (2 atoms): 8 s on 8 vCPUs (AMD EPYC).", "HSE06-D3(BJ) single point of a molecule in our DFT code, with a search for lower electronic states (2 atoms): 13 s on 8 vCPUs (AMD EPYC).", "ωB97M-V single point of a molecule in our DFT code, with a search for lower electronic states (2 atoms): 32 s on 8 vCPUs (AMD EPYC).", "rev-vdW-DF2 single point in our DFT code, with a search for lower electronic states (126 atoms): 169 s on 16 vCPUs (AMD EPYC).", "RPBE single point in our DFT code, with a search for lower electronic states (126 atoms): 164 s on 16 vCPUs (AMD EPYC).", "HSE06-D3(BJ) single point in our DFT code, with a search for lower electronic states (126 atoms): 33 s on one H100.", "ωB97M-V single point in our DFT code, with a search for lower electronic states (126 atoms): 99 s on one H100.", "rev-vdW-DF2 single points on 3 structures in our DFT code, with a search for lower electronic states (126 atoms): 565 s on 16 vCPUs (Intel Xeon).", "RPBE single points on 3 structures in our DFT code, with a search for lower electronic states (126 atoms): 1,150 s on 16 vCPUs (Intel Xeon).", "HSE06-D3(BJ) single points on 3 structures in our DFT code, with a search for lower electronic states (126 atoms): 134 s on one H100.", "ωB97M-V single points on 3 structures in our DFT code, with a search for lower electronic states (126 atoms): 278 s on one H100.", "r²SCAN+rVV10 force constants by finite differences in our DFT code, 4 runs (124 to 126 atoms): 870 to 2,210 s each on 16 vCPUs (AMD EPYC, Intel Xeon).", "r²SCAN+rVV10 force constants by finite differences in our DFT code (2 atoms): 29 s on 8 vCPUs (AMD EPYC)."]}